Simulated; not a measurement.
{"formula": "Tm5Ir4Si10", "space_group": "P4/mbm", "property": "Bader charges", "method": {"name": "r²SCAN, with Bader's analysis of the density", "program": "our DFT code", "known_error": "In our tests on ten compounds of lanthanides with 4f in the core, our DFT code's charge on the lanthanide was 0.03 to 0.08 e higher than VASP's, and no other element's differed by more."}, "notes": ["Sites are numbered by element in the order of the structure's list, and are given only where an element's atoms differ by 0.05 e or more.", "A Bader charge is not an oxidation state: in a salt it's usually smaller, and in an alloy it also counts how the atoms share the space.", "Our own script averages the atoms' charges, and gives any maximum of the density on a bond between two like atoms of a non-metal or metalloid to those atoms.", "Electrons between the atoms, as in an electride, count as an atom's unless the density has a maximum there.", "The values leave out spin–orbit coupling.", "The remaining notes are on the crystal's structure and ground state.", "Tm is calculated as trivalent, with its 4f electrons held in the core, so their moment and levels are left out. Its PAW file is pslibrary's, regenerated with an added f projector that was set by agreement with VASP.", "The ground state's values with spin–orbit coupling are our DFT code's without it, plus the changes that VASP finds in r²SCAN, since our DFT code can't add it with our PAW files that hold 4f electrons in the core."], "values": {"mean_charges_e": {"Tm": 1.65, "Ir": -2.17, "Si": 0.05}, "charges_of_unlike_sites_e": {"Tm1": 1.64, "Tm2": 1.7, "Tm3": 1.6, "Si1": -0.36, "Si2": 0.04, "Si3": 0.25}, "mean_basin_volumes_Å3": {"Tm": 14.6, "Ir": 23.9, "Si": 16.1}}, "structure": {"cell": {"a": 12.52, "c": 4.206}, "sites": [["Tm", "2a", 0, 0, 0], ["Tm", "4h", 0.115, 0.615, 0.5], ["Tm", "4h", 0.3256, 0.8256, 0.5], ["Ir", "8i", 0.0198, 0.2449, 0], ["Si", "4g", 0.4337, 0.9337, 0], ["Si", "8i", 0.1645, 0.7987, 0], ["Si", "8j", 0.0033, 0.1557, 0.5]], "relaxed_in": "r²SCAN", "starting_structure": "a calculated one from the Materials Project"}, "ground_state": {"method": "r²SCAN", "program": "our DFT code", "energy_above_hull_meV_per_atom": 6, "magnetic_order_without_4f_moments": "none"}, "run_times": {"this_property": ["Our DFT code, r²SCAN single point with Bader charges (38 atoms, 144 k-points): 58 s on 16 vCPUs (AMD EPYC)."]}}